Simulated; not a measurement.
{"formula": "RaSrAs6", "space_group": "Cm", "property": "optical response and colour of a metal", "method": {"name": "r²SCAN+rVV10", "program": "dft", "known_error": "In our tests on 21 metals, its reflectance near 633 nm missed the measured one by 4 percentage points in the median, but by 19 to 28 in copper, TiN and AuAl₂, and in an earlier test by 38 in VN."}, "notes": ["The spectrum is that of independent particles, without local fields or spin–orbit coupling. The free electrons' damping isn't calculated, but taken as 0.1 eV. The transitions between bands are smeared by 0.1 eV, and their lifetimes, which would smooth peaks and dips, are left out.", "A reflectance is a flat surface's at normal incidence, and the colour is that of its mirror reflection in daylight. They and ε are means over polarisations. The film is free-standing and has that mean ε, and the sunlight is AM1.5G. The sphere is far smaller than the wavelength, and a value for a range is a mean over photon energy.", "The remaining notes are on the crystal's structure and ground state.", "Nearly all the compounds of Ra from which the hull is built are copies of like elements' compounds, so a missing competing phase is likelier than usual."], "caution": "The crystal's structure or ground state is in some doubt; see the notes after the results.", "values": {"unscreened_plasma_energy_of_free_electrons_eV": null, "polarisation_of_plasmon_and_onset": "none, as they are those of the mean ε", "lowest_plasmon_eV": null, "interband_onset_eV": null, "reflectance_percent": {"450 nm": 38, "550 nm": 40, "633 nm": 36, "650 nm": 36}, "permittivity_at_633_nm": {"ε1": 14, "ε2": 6.0}, "interband_ε2": {"0.5 eV": 1.7, "0.75 eV": 2.2, "1 eV": 4.2, "1.25 eV": 4.9, "1.5 eV": 4.6, "2 eV": 6.1, "3 eV": 12, "5 eV": 10}, "colour_CIELAB": {"L*": 69, "a*": -2, "b*": 0, "C*": 2}, "sunlight_absorbed_by_an_opaque_piece_percent": 64, "daylight_through_a_10_nm_film_percent": 36, "width_of_hyperbolic_range_eV": 0.0, "absorption_of_a_small_sphere_in_water_um2_per_um3": {"400 to 700 nm": 7.3, "700 to 1350 nm": 2.1}, "mean_interband_ε2_from_800_to_2500_nm": 3.7}, "structure": {"cell": {"a": 10.09, "b": 7.778, "c": 6.022, "beta": 113.04}, "sites": [["Ra", "2a", 0, 0, 0], ["Sr", "2a", 0.3271, 0, 0.6723], ["As", "2a", 0.6588, 0, 0.5385], ["As", "2a", 0.6662, 0, 0.1309], ["As", "4b", 0.0245, 0.2394, 0.5307], ["As", "4b", 0.303, 0.2301, 0.1623]], "relaxed_in": "r²SCAN+rVV10", "starting_structure": "a guess, made by putting other elements into another crystal's structure, with its cell estimated from like compounds, by learned potentials and a fit to DFT's volumes"}, "ground_state": {"method": "r²SCAN+rVV10", "program": "dft", "energy_above_hull_meV_per_atom": 24, "magnetic_order": "none"}, "notes_on_the_results": {"notes": ["In this method it is a semimetal, whose few free carriers depend on how the Fermi level is smeared. Their plasma energy comes out about 0.8 eV (1.2 along b, 0.7 at 13° from a and 0.4 at 10° from c), which is too rough to count as a value, and the plasmon gets none either.", "Up to 8 eV, the mean ε₂ of the transitions between bands has a local peak of 14 at 3.6 eV. It is already over 1 at 0.3 eV, the lowest energy that is looked at, so no onset is given.", "At 633 nm, depending on the polarisation, the reflectance runs from 33 to 38%, a contrast of 5 points.", "The absorption of a small sphere of it in water has no strong, clear peak between 0.5 and 5 eV, but rises to 47 μm² per μm³ by 5 eV. The sphere's plasmon needs ε₁ near −3.5 and a small ε₂.", "From 3.97 eV to 5.83 eV, ε₁ is negative for one polarisation and positive for another. But to count as hyperbolic it has to be larger in size than ε₂ in both, and no such range is 0.05 eV wide. Within that stretch it comes nearest at 5.52 eV, where ε is −2.1 + 8.8i at 51° from a and 1.9 + 8.7i at 28° from c.", "The remaining notes are on the crystal's structure and ground state.", "The ground state's bands, in r²SCAN+rVV10, touch or overlap only slightly, and that functional can close a real gap."]}, "run_times": {"this_property": ["r²SCAN+rVV10 single point with independent-particle optics (8 atoms, 288 k-points, 70 empty bands, k·p interpolation between the k-points): 20 min on 16 vCPUs (Intel Xeon)."]}}